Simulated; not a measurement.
{"formula": "FeGaF6", "space_group": "R-3", "property": "effective masses", "method": {"name": "r²SCAN+U without spin–orbit coupling or phonons, as the bare bands' conductivity masses, averaged over each edge's carriers at 300 K", "program": "The DFT code and BoltzTraP2 26.3.1"}, "notes": ["A carrier's mass is the harmonic mean over directions.", "The distance to the next band is the least at one k-point, among the states within 0.1 eV of the edge.", "The masses are averaged over magnetic domains.", "The moments are held in their order, which a real crystal may have lost at 300 K. Another order, even of nearly the same energy, can halve or double a heavy mass.", "Values are capped at 50 mₑ. A heavier mass is only rough, and the interpolation's noise can make it far too light.", "These masses can depend strongly on the U, and with the same U two codes differed by a quarter in one of our tests. Real carriers in such a crystal may hop as small polarons, which are left out.", "The remaining notes are on the crystal's structure and ground state.", "In our tests on five chlorides and bromides, the gap in r²SCAN with a U was up to 1.5 eV too narrow. We have tested no fluoride, whose gap may be several eV too narrow.", "r²SCAN+U can choose the wrong magnetic order, or give one to a crystal that really has none."], "caution": "Some of these results are doubtful; see the notes after them.", "structure": {"cell": {"a": 5.016, "c": 13.287}, "sites": [["Fe", "3a", 0, 0, 0], ["Ga", "3b", 0, 0, 0.5], ["F", "18f", 0.005, 0.3865, 0.2489]], "relaxed_in": "r²SCAN+U (U = 2.5 eV on Fe)", "starting_structure": "a calculated one from the Alexandria database"}, "values": {"electron_mass_mₑ": "over 50", "electron_masses_by_direction_mₑ": {"in the ab plane": "over 50", "along c": "over 50"}, "electron_density_of_states_mass_mₑ": 32, "effective_density_of_conduction_states_at_300_K_per_cm3": 4.5e+21, "distance_to_the_next_conduction_band_of_its_spin_eV": 0.0, "hole_mass_mₑ": 2.5, "hole_masses_by_direction_mₑ": {"in the ab plane": 2.9, "along c": 2.0}, "hole_density_of_states_mass_mₑ": 4.4, "effective_density_of_valence_states_at_300_K_per_cm3": 2.3e+20, "distance_to_the_next_valence_band_of_its_spin_eV": 0.13}, "ground_state": {"method": "r²SCAN+U", "program": "dft", "energy_above_hull_meV_per_atom": 7, "magnetic_order": "antiferromagnetic"}, "notes_on_the_results": {"notes": ["Electrons: 81 mₑ in the ab plane and 140 along c, with a harmonic mean of 95. Their density-of-states mass, with all bands and valleys, is 31.6 mₑ. At the edge's own wavevector, the next band of its spin lies 0.07 eV higher. Among the states within 0.1 eV of the edge, that vertical distance falls to zero.", "The magnetic cell is twice as large as the crystal's primitive cell. That folds the bands, so the next band can be the same one, brought from another wavevector."], "on_the_method": {"known_error": "We have no test on magnets or on bands as narrow as its electrons', whose masses depend strongly on the functional and the U, and whose real carriers often hop as small polarons."}}, "run_times": {"this_property": ["r²SCAN+U single point with band energies, 6 runs (16 atoms, 216 k-points, spin-polarised): from 17 s (bands at 1 k-point) to 38 s (bands at 306 k-points) on 16 vCPUs (AMD EPYC), summing to 3.0 min.", "BoltzTraP2, band interpolation and Boltzmann transport (16 atoms, 10 bands, 659 irreducible k-points): 14 s on 4 vCPUs (AMD EPYC).", "Together these used 49 vCPU-minutes."]}}